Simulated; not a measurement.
{"formula": "V2Co3Ga3", "space_group": "Immm", "property": "electric field gradients and quadrupole couplings", "method": {"name": "r²SCAN", "program": "dft", "known_error": "In our tests on 74 crystals, none a known magnet or with a U, 83 quadrupole couplings lay typically 10% from the measured ones, but small ones can be far off, and in four salts with nearly degenerate d orbitals Fe's Mössbauer splittings were mostly 1.6 to 3 times too large."}, "notes": ["The gradients are for atoms at rest. Vzz is the tensor's principal value of largest size. A coupling is the size of eQVzz/h, for the isotope's tabulated quadrupole moment Q (Stone, IAEA, INDC(NDS)-0833, 2021). A site's number counts its element's sites in the structure's order.", "The gradients are those of the magnetic state, whose order, uneven filling of the orbitals or slight distortion can give a site a gradient or an asymmetry that the structure's symmetry forbids. Where it makes a site's atoms differ, the largest is given. An NQR line leaves out the hyperfine field of that order, which would split it.", "The remaining notes are on the crystal's structure and ground state.", "r²SCAN puts the magnetic metals Cr, Fe and Co too low in energy beside many of their compounds, so one that has been made can seem unstable, most of all where that element is among its competing phases.", "r²SCAN can give a metal moments that are too large, or that the real one lacks, and can choose the wrong order."], "caution": "Some of these results are doubtful; see the notes after them.", "values": {"sites": {"V": {"Vzz_1e21_V_per_m2": -3.46, "asymmetry": 0.76, "isotope": "51V", "quadrupole_coupling_size_MHz": 4.35, "highest_NQR_line_MHz": 0.876}, "Co1": {"Vzz_1e21_V_per_m2": 2.6, "asymmetry": 0.51, "isotope": "59Co", "quadrupole_coupling_size_MHz": 26.5, "highest_NQR_line_MHz": 5.52}, "Co2": {"Vzz_1e21_V_per_m2": 3.78, "asymmetry": 0.74, "isotope": "59Co", "quadrupole_coupling_size_MHz": 38.4, "highest_NQR_line_MHz": 7.75}, "Ga1": {"Vzz_1e21_V_per_m2": 1.0, "asymmetry": 0.68, "Vzz_axis": "along c", "isotope": "69Ga", "quadrupole_coupling_size_MHz": 4.13, "highest_NQR_line_MHz": 2.22}, "Ga2": {"Vzz_1e21_V_per_m2": 2.71, "asymmetry": 0.18, "Vzz_axis": "along a", "isotope": "69Ga", "quadrupole_coupling_size_MHz": 11.2, "highest_NQR_line_MHz": 5.64}}}, "structure": {"cell": {"a": 2.974, "b": 3.976, "c": 16.39}, "sites": [["V", "4i", 0, 0, 0.2556], ["Co", "2a", 0, 0, 0], ["Co", "4j", 0.5, 0, 0.3782], ["Ga", "2c", 0.5, 0.5, 0], ["Ga", "4j", 0.5, 0, 0.1241]], "relaxed_in": "r²SCAN", "starting_structure": "a calculated one from the Alexandria database"}, "ground_state": {"method": "r²SCAN", "program": "dft", "energy_above_hull_meV_per_atom": 103, "magnetic_order": "antiferromagnetic"}, "notes_on_the_results": {"notes": ["By Löwdin's projections, Ga1's p orbital along the axis of Vzz holds 0.82 electrons, and the two across it 0.83 each on average; Ga2's p orbital along the axis of Vzz holds 0.81 electrons, and the two across it 0.90 each on average. These counts move charge from anions to cations, so they compare only between sites with like neighbours, and to about 0.03 electron. In our tests an imbalance of under 0.2 electron followed the gradient poorly.", "At V, Co1 and Co2, a coarser mesh of k-points may change the gradient by up to a quarter, or by 0.04 × 10²¹ V/m² where it is small."]}, "run_times": {"this_property": ["r²SCAN single point with electric field gradients, 2 runs (16 atoms, spin-polarised): 47 s (432 k-points) and 86 s (960 k-points) on 16 vCPUs (AMD EPYC).", "r²SCAN single point (16 atoms, 600 k-points, spin-polarised): 64 s on 16 vCPUs (AMD EPYC).", "Together these used 53 vCPU-minutes."]}}